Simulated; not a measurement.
{"formula": "ScTiCo", "space_group": "P4/nmm", "property": "relaxed structure and formation energy", "method": {"name": "r²SCAN", "program": "dft", "known_error": "On alloys and other crystals with few anions or none in our tests, it missed measured formation enthalpies by 0.05 eV per atom and volumes by 1.5% on average. Its competing phases and elements may have used any of our builds. Put on one zero, their energies agreed within 0.13 meV per atom in nine of ten, but about one magnetic run in fifty ended in another state."}, "notes": ["A learned potential took the relaxation's first steps, and DFT finished it. No distortion of lower symmetry was looked for, except any that an order of spins or orbitals brings, so the crystal may be unstable against one.", "The hull is built from a list of measured and predicted phases of these elements, in the same method. Most of those were relaxed by a learned potential and then loosely by DFT, which in a few left the potential's cell as it was.", "In our tests the cohesive energies of 22 transition metals missed by 0.4 eV per atom on average, and a compound carries its elements' errors in proportion.", "The states at the Fermi level are averaged over about 0.1 eV.", "The formation energy is relative to hcp Sc (ferromagnetic in r²SCAN, unlike the real metal; the moments lower that metal by about 40 meV per Sc atom), ω-Ti (lower in r²SCAN than its usual form) and ferromagnetic fcc Co (lower in r²SCAN than its usual form).", "r²SCAN puts the magnetic metals Cr, Fe and Co too low in energy beside many of their compounds, so one that has been made can seem unstable, most of all where that element is among its competing phases. In our tests, the formation energies of CoSb, Co₂P, Zr₂Co, HfCo₂, FeGe, FeSi and Cr₃Si lay about 0.1 to 0.2 eV per atom above measured ones, but those of Pt's alloys with Cr or Fe (CrPt₃, FePt, FePt₃ and Fe₃Pt) lay about as far below."], "structure": {"origin_choice": 2, "cell": {"a": 4.127, "c": 5.992}, "sites": [["Sc", "2c", 0.25, 0.25, 0.3712], ["Ti", "2a", 0.75, 0.25, 0], ["Co", "2c", 0.25, 0.25, 0.7935]], "relaxed_in": "r²SCAN", "before_relaxation": {"source": "a calculated one from the Alexandria database", "space_group": "P4/nmm", "origin_choice": 2, "cell": {"a": 4.131, "c": 6.048}, "sites": [["Sc", "2c", 0.25, 0.25, 0.3695], ["Ti", "2a", 0.75, 0.25, 0], ["Co", "2c", 0.25, 0.25, 0.7908]]}}, "values": {"formation_energy_eV_per_atom": -0.132, "energy_above_hull_meV_per_atom": 140, "cohesive_energy_eV_per_atom": 4.61, "band_gap_eV": 0.0, "states_at_fermi_level_per_eV_per_atom": 1.39, "unenhanced_sommerfeld_coefficient_mJ_per_K2_per_mol_of_atoms": 3.29, "density_g_per_cm3": 4.94, "volume_Å3_per_atom": 17.01, "magnetic_order": "none", "dimensions_of_bonding": 3, "is_polar": false, "nearest_neighbours_Å": {"Ti–Co": 2.41, "Sc–Co": 2.53}, "neighbours": {"Sc": "5 Co (1 at 2.53 and 4 at 3.08 Å), 4 Ti at 3.03 Å and 4 Sc at 3.30 Å", "Ti": "4 Co at 2.41 Å, 4 Ti at 2.92 Å and 4 Sc at 3.03 Å [distorted cuboctahedron]", "Co": "4 Ti at 2.41 Å and 5 Sc (1 at 2.53 and 4 at 3.08 Å)"}, "shortest_distances_of_other_pairs_Å": {"Co–Co": 3.83}, "lowest_mixture_of_other_formulas": [{"formula": "TiCo", "space_group": "Pm-3m", "share_of_atoms": 0.667, "formation_energy_eV_per_atom": -0.408, "structure_is_from": "the Materials Project"}, {"formula": "Sc", "share_of_atoms": 0.333}], "energy_above_that_mixture_meV_per_atom": 140}, "notes_on_the_results": {"notes": ["Another structure of this formula, one from our own calculations in space group Pnma, lies 80 meV per atom below the crystal. That structure has a formation energy of −0.212 eV per atom and 16.4 Å³ per atom, and is listed with 12 atoms in its primitive cell. On its own mesh of k-points, that structure's gap is zero in r²SCAN.", "No lower state came from starting with parallel or opposed spins."]}, "run_times": {"relaxation_and_ground_state": ["The learned potential PET-OMat, first guess at the structure, which DFT may not use (6 atoms): 11 s on 4 vCPUs (AMD EPYC).", "r²SCAN single point, 17 runs: from 8 s (6 atoms, 294 k-points, light settings) to 58 s (12 atoms, 144 k-points, spin-polarised, light settings) on 4 vCPUs (Intel Xeon), summing to 7.5 min.", "r²SCAN relaxation (6 atoms, 384 k-points, 5 steps): 22 s on 4 vCPUs (Intel Xeon).", "r²SCAN single point with band energies (6 atoms, 490 k-points, bands at 207 k-points): 18 s on 4 vCPUs (Intel Xeon).", "Together these used 33 vCPU-minutes."]}}